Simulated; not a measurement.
{"formula": "Lu2Zn17", "space_group": "R-3m", "property": "orbital make-up of the electronic states", "method": {"name": "r²SCAN, with Löwdin's projections of the states", "program": "our DFT code", "known_error": "In our tests on 61 crystals, our DFT code and VASP agreed within 0.05 eV on a centre and 1 point on a share nine times in ten, but another choice of orbitals often changes a share by 10 to 60% of itself, and typically moves a centre by 0.1 eV, or by 0.3 for an early metal's d and 0.7 for a metal's p."}, "notes": ["Our DFT code projects the states on free atoms' orbitals, made orthogonal by Löwdin's method, and our own script averages over energy, so counts and shares are approximate.", "A shell's centre is the mean energy of the middle 80% of its filled states, over all its element's atoms, and its marks are the means around their 10% and 90% points. Its count includes its share of the bonds, so a formally empty shell has one too.", "In our tests against measurement (in arXiv:1505.05245 and arXiv:2007.11150), r²SCAN put the d states of Zn and Cd 1.6 to 3.2 eV too high.", "Energies are from the Fermi level, and states are counted down to −12 eV, or −17 for Lu 5d and Zn 3d. A shell may have gaps between its marks, so its centre is a mean and needn't be a level. Weight in a distant band can pull a mark far out, and the centre too.", "Densities of states are of both spins, and are converged to about 5%, except beside narrow peaks and in dips. Those at the Fermi level are averaged over about 0.1 eV, so beside a steep edge they take in its tail.", "The d shell of Lu is wide enough to take in part of the neighbours' states, so its weight in the filled states and at the Fermi level can be too high.", "r²SCAN puts Lu's filled 4f levels too high, so their centre is too shallow.", "These states are calculated without spin–orbit coupling, which would split Lu 4f."], "caution": "Some of these results are doubtful; see the notes after them.", "structure": {"cell": {"a": 8.789, "c": 12.913}, "sites": [["Lu", "6c", 0, 0, 0.3346], ["Zn", "6c", 0, 0, 0.0998], ["Zn", "9d", 0.5, 0, 0.5], ["Zn", "18f", 0.2987, 0, 0], ["Zn", "18h", 0.1619, 0.8381, 0.4858]], "relaxed_in": "r²SCAN", "starting_structure": "a measured one from the Crystallography Open Database"}, "values": {"filled_shells": {"Lu 5d": {"electrons_per_atom": 3.2, "centre_eV": -2.36, "lower_mark_eV": -7.3, "upper_mark_eV": -0.4}, "Lu 4f": {"electrons_per_atom": 14.0, "centre_eV": -5.31, "lower_mark_eV": -5.4, "upper_mark_eV": -5.3}, "Zn 3d": {"electrons_per_atom": 10.0, "centre_eV": -7.86, "lower_mark_eV": -8.6, "upper_mark_eV": -7.3}}, "states_at_the_fermi_level_per_eV_per_atom": 0.21, "mean_states_per_eV_per_atom_in_ranges_from_the_fermi_level": {"−1.5 to 0 eV": 0.31, "−0.3 to 0 eV": 0.25, "0 to 0.3 eV": 0.18, "0 to 1.5 eV": 0.2}, "shares_at_the_fermi_level_percent": {"Lu 5d": 33, "Zn 3d": 3, "the rest": 64}, "states_at_the_fermi_level_per_eV_per_atom_of_its_element": {"Lu 5d": 0.67, "Lu 4f": 0.001, "Zn 3d": 0.006}}, "ground_state": {"method": "r²SCAN", "program": "our DFT code", "energy_above_hull_meV_per_atom": 0, "magnetic_order": "none"}, "notes_on_the_results": {"notes": ["Within 1.5 eV of the Fermi level the density of states, per eV and atom and averaged over about 0.1 eV, is highest (0.37) at −0.90 eV. Within 1.5 eV of the Fermi level it is lowest (0.16) at +0.70 eV.", "The rest of the states lies in shells that aren't named, such as most elements' outer s, or in no orbital, as between the atoms. At the Fermi level it is so large that the named shells are a poor description. Most metals' empty p shells aren't projected on, so their neighbours' counts and shares take in part of that weight."]}, "run_times": {"this_property": ["Our DFT code, r²SCAN single point with density of states (19 atoms, 6×6×6 k-mesh, 10×10×10 k-mesh for the density of states): 45 s on 16 vCPUs (AMD EPYC)."]}}